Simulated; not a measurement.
{"formula": "MgAg3Au2", "space_group": "Cmmm", "property": "orbital make-up of the electronic states", "method": {"name": "r²SCAN, with Löwdin's projections of the states", "program": "our DFT code", "known_error": "In our tests on 61 crystals, our DFT code and VASP agreed within 0.05 eV on a centre and 1 point on a share nine times in ten, but another choice of orbitals often changes a share by 10 to 60% of itself, and typically moves a centre by 0.1 eV, or by 0.3 for an early metal's d and 0.7 for a metal's p."}, "notes": ["Our DFT code projects the states on free atoms' orbitals, made orthogonal by Löwdin's method, and our own script averages over energy, so counts and shares are approximate.", "A shell's centre is the mean energy of the middle 80% of its filled states, over all its element's atoms, and its marks are the means around their 10% and 90% points. Its count includes its share of the bonds, so a formally empty shell has one too.", "Energies are from the Fermi level, and states are counted down to −12 eV. A shell may have gaps between its marks, so its centre is a mean and needn't be a level. Weight in a distant band can pull a mark far out, and the centre too.", "Densities of states are of both spins, and are converged to about 5%, except beside narrow peaks and in dips. Those at the Fermi level are averaged over about 0.1 eV, so beside a steep edge they take in its tail.", "These states are calculated without spin–orbit coupling, which would split Au 5d."], "caution": "Some of these results are doubtful; see the notes after them.", "structure": {"cell": {"a": 4.061, "b": 12.262, "c": 4.184}, "sites": [["Mg", "2a", 0, 0, 0], ["Ag", "2c", 0.5, 0, 0.5], ["Ag", "4j", 0, 0.1674, 0.5], ["Au", "4i", 0, 0.3381, 0]], "relaxed_in": "r²SCAN", "starting_structure": "a calculated one from the Alexandria database"}, "values": {"filled_shells": {"Ag 4d": {"electrons_per_atom": 9.9, "centre_eV": -4.94, "lower_mark_eV": -6.3, "upper_mark_eV": -3.4}, "Au 5d": {"electrons_per_atom": 9.8, "centre_eV": -4.55, "lower_mark_eV": -6.2, "upper_mark_eV": -3.1}}, "states_at_the_fermi_level_per_eV_per_atom": 0.26, "mean_states_per_eV_per_atom_in_ranges_from_the_fermi_level": {"−1.5 to 0 eV": 0.25, "−0.3 to 0 eV": 0.26, "0 to 0.3 eV": 0.27, "0 to 1.5 eV": 0.26}, "shares_at_the_fermi_level_percent": {"Ag 4d": 8, "Au 5d": 7, "the rest": 85}, "states_at_the_fermi_level_per_eV_per_atom_of_its_element": {"Ag 4d": 0.042, "Au 5d": 0.059}}, "ground_state": {"method": "r²SCAN", "program": "our DFT code", "energy_above_hull_meV_per_atom": 35, "magnetic_order": "none"}, "notes_on_the_results": {"notes": ["Within 1.5 eV of the Fermi level the density of states, per eV and atom and averaged over about 0.1 eV, is highest (0.28) at −0.60 eV. Within 1.5 eV of the Fermi level it is lowest (0.22) at −1.10 eV.", "The rest of the states lies in shells that aren't named, such as most elements' outer s, or in no orbital, as between the atoms. At the Fermi level it is so large that the named shells are a poor description. Most metals' empty p shells aren't projected on, so their neighbours' counts and shares take in part of that weight."]}, "run_times": {"this_property": ["Our DFT code, r²SCAN single point with density of states (6 atoms, 9×9×9 k-mesh, 4,624-point k-mesh for the density of states): 19 s on 16 vCPUs (AMD EPYC)."]}}